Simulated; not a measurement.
{"formula": "Co2RuIr2", "space_group": "C2/m", "property": "relaxed structure and formation energy", "method": {"name": "r²SCAN", "program": "dft", "known_error": "On magnetic metals in our tests, it missed measured formation enthalpies by 0.08 eV per atom and volumes by 2% on average. Its competing phases and elements may have used any of our builds. Put on one zero, their energies agreed within 0.13 meV per atom in nine of ten, but about one magnetic run in fifty ended in another state."}, "notes": ["A learned potential took the relaxation's first steps, and DFT finished it. No distortion of lower symmetry was looked for, except any that an order of spins or orbitals brings, so the crystal may be unstable against one.", "The values with spin–orbit coupling rest on a further run, with no atom moved and the spins started along c. All the others leave it out.", "The hull is built from a list of measured and predicted phases of these elements, in the same method. Most of those were relaxed by a learned potential and then loosely by DFT, which in a few left the potential's cell as it was.", "In our tests the cohesive energies of 22 transition metals missed by 0.4 eV per atom on average, and a compound carries its elements' errors in proportion.", "The states at the Fermi level are averaged over about 0.1 eV.", "The formation energy is relative to ferromagnetic fcc Co (lower in r²SCAN than its usual form), hcp Ru and fcc Ir.", "Our list of phases has no other structure of this formula, so none was compared.", "r²SCAN puts the magnetic metals Cr, Fe and Co too low in energy beside many of their compounds, so one that has been made can seem unstable, most of all where that element is among its competing phases. In our tests, the formation energies of CoSb, Co₂P, Zr₂Co, HfCo₂, FeGe, FeSi and Cr₃Si lay about 0.1 to 0.2 eV per atom above measured ones, but those of Pt's alloys with Cr or Fe (CrPt₃, FePt, FePt₃ and Fe₃Pt) lay about as far below.", "r²SCAN can give a metal moments that are too large, or that the real one lacks, and can choose the wrong order."], "caution": "Some of these results are doubtful; see the notes after them.", "structure": {"cell": {"a": 8.258, "b": 3.69, "c": 5.894, "beta": 134.56}, "sites": [["Co", "4i", 0.389, 0, 0.185], ["Ru", "2a", 0, 0, 0], ["Ir", "4i", 0.1964, 0, 0.5995]], "relaxed_in": "r²SCAN", "before_relaxation": {"source": "a calculated one from the Alexandria database", "space_group": "C2/m", "cell": {"a": 8.268, "b": 3.718, "c": 5.876, "beta": 134.12}, "sites": [["Co", "4i", 0.3955, 0, 0.1942], ["Ru", "2a", 0, 0, 0], ["Ir", "4i", 0.199, 0, 0.6043]]}}, "values": {"formation_energy_eV_per_atom": 0.086, "energy_above_hull_meV_per_atom": 113, "cohesive_energy_eV_per_atom": 5.91, "band_gap_eV": 0.0, "states_at_fermi_level_per_eV_per_atom": 0.96, "unenhanced_sommerfeld_coefficient_mJ_per_K2_per_mol_of_atoms": 2.27, "density_g_per_cm3": 15.66, "volume_Å3_per_atom": 12.8, "magnetic_order": "antiferromagnetic", "kind_of_order_is_decided_in_this_method": true, "net_moment_μB_per_formula_unit": 0.0, "formation_energy_with_spin_orbit_eV_per_atom": 0.078, "band_gap_with_spin_orbit_eV": 0.0, "states_at_fermi_level_with_spin_orbit_per_eV_per_atom": 0.97, "dimensions_of_bonding": 3, "is_polar": false, "nearest_neighbours_Å": {"Co–Co": 2.53, "Ir–Ir": 2.56, "Co–Ru": 2.57}, "neighbours": {"Co": "3 Co (2 at 2.53 and 1 at 2.76 Å), 3 Ru (1 at 2.57 and 2 at 2.61 Å) and 6 Ir (3 at 2.60, 2 at 2.67 and 1 at 2.69 Å) [cuboctahedron]", "Ru": "6 Co (2 at 2.57 and 4 at 2.61 Å) and 6 Ir (4 at 2.64 and 2 at 2.66 Å) [cuboctahedron]", "Ir": "3 Ir (1 at 2.56 and 2 at 2.65 Å), 6 Co (3 at 2.60, 2 at 2.67 and 1 at 2.69 Å) and 3 Ru (2 at 2.64 and 1 at 2.66 Å) [cuboctahedron]"}, "shortest_distances_of_other_pairs_Å": {"Ru–Ru": 3.69}, "lowest_mixture_of_other_formulas": [{"formula": "Co", "share_of_atoms": 0.4}, {"formula": "RuIr5", "space_group": "Cmmm", "share_of_atoms": 0.3, "formation_energy_eV_per_atom": -0.038, "structure_is_from": "Alexandria"}, {"formula": "RuIr", "space_group": "Pmma", "share_of_atoms": 0.3, "formation_energy_eV_per_atom": -0.052, "structure_is_from": "our own calculations"}], "energy_above_that_mixture_meV_per_atom": 113}, "notes_on_the_results": {"notes": ["Against the structure on which the magnetic orders were first compared, the lowest one's relaxation strains the crystal by up to 1.2% and shifts atoms by up to 0.06 Å."]}, "run_times": {"relaxation_and_ground_state": ["The learned potential PET-OMat, first guess at the structure, which DFT may not use (5 atoms): 7 s on 4 vCPUs (AMD EPYC).", "r²SCAN single point, 4 runs (5 atoms): from 11 s (144 k-points, spin-polarised) to 34 s (768 k-points, spin-polarised, light settings) on 4 vCPUs (Intel Xeon), summing to 82 s.", "r²SCAN single point, 13 runs (spin-polarised): from 15 s (10 atoms, 384 k-points, light settings) to 51 s (10 atoms, 648 k-points) on 16 vCPUs (Intel Xeon), summing to 6.3 min.", "r²SCAN relaxation, 4 runs (spin-polarised): from 21 s (5 atoms, 640 k-points, 6 steps) to 80 s (10 atoms, 320 k-points, 7 steps) on 16 vCPUs (Intel Xeon), summing to 2.9 min.", "r²SCAN single point with band energies (10 atoms, 648 k-points, bands at 414 k-points, spin-polarised): 47 s on 16 vCPUs (Intel Xeon).", "r²SCAN single point with density of states (10 atoms, 192 k-points, 1,536-point k-mesh for the density of states, spin-polarised): 28 s on 16 vCPUs (Intel Xeon).", "r²SCAN+SOC single point with density of states (10 atoms, 192 k-points, 1,536-point k-mesh for the density of states): 94 s on 16 vCPUs (Intel Xeon).", "Together these used 3.3 vCPU-hours."]}}